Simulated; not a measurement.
{"formula": "ZnInGaSe2S2", "space_group": "C2", "property": "lattice thermal conductivity", "of": {"temperature_K": 600}, "method": {"name": "the phonons' Boltzmann equation with three-phonon, four-phonon and isotope scattering, and wave-like tunnelling between branches, on forces from r²SCAN", "program": "The DFT code, phono3py 4.13 and FourPhonon 1.3, with our own scripts for the force constants", "known_error": "In our test of r²SCAN near 300 K on 44 crystals that are bonded in three dimensions, it lay typically 13% above single crystals' measured values and 50% above polycrystals', and one in ten was off by a factor of 2."}, "notes": ["In and Ga are ordered here on sites with like surroundings, over which a real sample may mix them at random. The conductivity is the ordered model's. Scattering by disorder is left out, so the disordered alloy's may be several times lower, above all where it mixes unlike masses.", "The conductivity is a mean over directions, for the perfect lattice as it is at 0 K, whether or not that survives to this temperature.", "The force constants were fitted to the forces in 206 randomly displaced supercells, with Born charges found by perturbation theory with r²SCAN.", "The strongest bonds set the cubic forces' share, which says little of a loosely held atom.", "The carriers' medians are weighted by the heat that each mode carries, and that of the free path needn't be the product of the other two. These medians follow whichever modes still carry the heat, so more scattering can raise them.", "Branches are counted from the lowest at each wavevector.", "The phonons' mesh has 1,638 wavevectors, and a listed mode's share of the heat is that of all its equivalent wavevectors together. The modes nearest Γ also stand for the longer waves that the mesh misses, so their shares, and those of the lowest frequencies, depend on the mesh. The four-phonon rates are sampled at random, so the lifetime and share of a mode that is scattered mostly that way can be far off.", "Tunnelling between branches is in the conductivity, and is left out of the shares of the heat and of the medians.", "Wavevectors q are in the reciprocal axes of the conventional cell.", "The remaining notes are on the crystal's structure and ground state.", "The gap in r²SCAN is typically 20 to 30% too narrow, by our tests."], "values": {"conductivity_W_per_m_K": 3.7, "conductivity_by_axis_W_per_m_K": {"a": 3.2, "b": 4.2, "c": 3.3}, "principal_conductivities_W_per_m_K": [3.2, 3.6, 4.2], "isotopically_pure_conductivity_W_per_m_K": 3.7, "conductivity_in_100_nm_grains_W_per_m_K": 2.2, "conductivity_by_axis_within_one_100_nm_grain_W_per_m_K": {"a": 1.9, "b": 2.6, "c": 2.0}, "frequency_below_which_heat_is_carried_in_100_nm_grains_cm-1": {"50%": 45, "90%": 80}, "percent_of_heat_by_the_lowest_three_branches_in_100_nm_grains": 86, "lattice_thermal_diffusivity_mm2_per_s": 2.2, "isochoric_heat_capacity_MJ_per_m3_K": 1.66, "heat_carriers": {"median_free_path_nm": 56, "median_speed_km_per_s": 2.2, "median_lifetime_ps": 21, "percent_of_heat_capacity_that_carries_half_the_heat": 0.86}, "frequency_below_which_heat_is_carried_cm-1": {"50%": 37, "90%": 67}, "percent_of_heat_by_frequency_cm-1": {"0 to 20": 18, "20 to 30": 18, "30 to 40": 18, "40 to 50": 18, "50 to 60": 13, "60 to 70": 6, "70 to 80": 2, "80 to 90": 2, "over 90": 4}, "percent_of_heat_by_branch": {"1": 35, "2": 30, "3": 27, "4": 2, "5": 2, "6": 1, "7 to 21": 4}, "modes_that_carry_the_most_heat": [{"branch": 3, "at": "q = (0, 1/7, 0)", "equivalent_wavevectors": 2, "frequency_cm-1": 16, "speed_km_per_s": 3.6, "lifetime_ps": 120, "percent_of_heat": 2.0}, {"branch": 3, "at": "q = (1/9, 0, −1/13)", "equivalent_wavevectors": 2, "frequency_cm-1": 20, "speed_km_per_s": 3.9, "lifetime_ps": 80, "percent_of_heat": 1.8}, {"branch": 3, "at": "q = (0, 0, 1/13)", "equivalent_wavevectors": 2, "frequency_cm-1": 23, "speed_km_per_s": 3.6, "lifetime_ps": 73, "percent_of_heat": 1.6}, {"branch": 1, "at": "q = (1/9, 0, −1/13)", "equivalent_wavevectors": 2, "frequency_cm-1": 10, "speed_km_per_s": 2.2, "lifetime_ps": 230, "percent_of_heat": 1.6}, {"branch": 3, "at": "q = (1/9, 0, 0)", "equivalent_wavevectors": 2, "frequency_cm-1": 23, "speed_km_per_s": 3.5, "lifetime_ps": 69, "percent_of_heat": 1.4}, {"branch": 1, "at": "q = (1/9, 1/7, 0)", "equivalent_wavevectors": 4, "frequency_cm-1": 14, "speed_km_per_s": 2.2, "lifetime_ps": 110, "percent_of_heat": 1.4}, {"branch": 3, "at": "q = (1/9, 1/7, −1/13)", "equivalent_wavevectors": 4, "frequency_cm-1": 29, "speed_km_per_s": 4.2, "lifetime_ps": 33, "percent_of_heat": 1.4}, {"branch": 2, "at": "q = (0, 1/7, 0)", "equivalent_wavevectors": 2, "frequency_cm-1": 13, "speed_km_per_s": 2.7, "lifetime_ps": 150, "percent_of_heat": 1.4}], "heat_capacity_weighted_anharmonic_linewidth_percent_of_frequency": 3.0, "cubic_forces_at_classical_thermal_displacements_percent_of_harmonic": 26, "four_phonon_percent_of_heat_carrying_phonons_scattering": 15, "tunnelling_percent_of_conductivity": 3}, "structure": {"cell": {"a": 7.875, "b": 10.731, "c": 5.643, "beta": 134.23}, "sites": [["Zn", "2a", 0, 0, 0], ["In", "2a", 0, 0.5042, 0], ["Ga", "2b", 0, 0.7602, 0.5], ["Se", "4c", 0.2279, 0.1433, 0.4767], ["S", "4c", 0.2326, 0.8715, 0.9844]], "relaxed_in": "r²SCAN", "starting_structure": "a calculated one from the Open Quantum Materials Database"}, "ground_state": {"method": "r²SCAN", "program": "dft", "energy_above_hull_meV_per_atom": 18, "magnetic_order": "none"}, "notes_on_the_results": {"notes": ["The direction of the lowest principal value lies 14° from a.", "The conductivity would be 19% higher without four-phonon scattering, and unchanged in the relaxation-time approximation.", "Our own correction for the longest sound waves, which phono3py's mesh samples poorly, gives 11% of the conductivity.", "The grains' walls are taken to scatter every phonon. The conductivity in grains includes 0.10 W/(m K) of tunnelling, which was calculated again with the walls' scattering added to the modes' widths. The values by axis within one grain include tunnelling.", "By the fitted force constants, the lowest optical mode at Γ is 76 cm⁻¹, with 47% of its kinetic energy on Se, 28% on In and 15% on Zn; and the lowest mode of the waves that double the cell, at q = (0, 0, 1/2), is 43 cm⁻¹, with 37% of its kinetic energy on Se, 27% on In, 17% on Ga and 13% on Zn. A mode can be low because its atoms are heavy, so these shares needn't show which atom is held most loosely.", "A separate calculation of its harmonic spectrum, by frozen waves, found no imaginary mode at its own wavevectors."]}, "run_times": {"this_property": ["Drawing of randomly displaced supercells: 2 s on 4 vCPUs (AMD EPYC).", "r²SCAN single point, 192 runs: from 11 s (21 atoms, 12 k-points) to 32 s (35 atoms, 2×2×2 k-mesh) on 4 vCPUs (AMD EPYC), summing to 65 min.", "r²SCAN single point, 18 runs: from 10 s (35 atoms, 12 k-points) to 16 s (35 atoms, 16 k-points) on 16 vCPUs (AMD EPYC), summing to 3.5 min.", "r²SCAN DFPT permittivity and Born charges with their ground state (7 atoms, 96 k-points, further k-points of its own for the field's response): 32 s on 16 vCPUs (AMD EPYC).", "phono3py and FourPhonon, phonon Boltzmann transport with three-phonon scattering and randomly sampled four-phonon processes, after a fit of force constants to given forces (7 atoms, 1,638 three-phonon q-points): 7.5 min on 16 vCPUs (AMD EPYC).", "Together these used 7.4 vCPU-hours."]}}